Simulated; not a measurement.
{"formula": "V4O7", "space_group": "P-1", "property": "relaxed structure and ground state", "method": {"name": "r²SCANh", "program": "dft", "in_general": "The crystal is relaxed with density functional theory in a plane-wave PAW code, using r²SCANh, a hybrid of r²SCAN with a tenth of exact exchange, with spin. DFT starts from a learned potential's guess (PET-MAD or PET-OMat) where that lies near the starting structure, and from the starting structure too where the guess goes far. A few collinear magnetic orders are tried wherever a moment survives, and the relaxation keeps the starting symmetry unless such an order lowers it. All this is at 0 K, for perfectly ordered crystals, without zero-point energy, spin–orbit coupling, a Hubbard U or long-range dispersion forces. Here r²SCAN relaxes each crystal first and searches its magnetic orders. r²SCANh then relaxes it again on a coarser k-mesh, and its energy is corrected to the usual mesh by the change that r²SCAN shows between the two. That leaves an error of about 2 meV per atom in an insulator, and up to 20 in a metal. Where both functionals give a crystal no moments and a gap of over 0.15 eV, and r²SCAN shows that the coarser mesh displaces its structure, that is corrected in the same way."}, "structure": {"cell": {"a": 5.534, "b": 6.826, "c": 6.94, "alpha": 63.33, "beta": 71.56, "gamma": 76.5}, "sites": [["V", "2i", 0.1937, 0.0965, 0.2562], ["V", "2i", 0.187, 0.1026, 0.7539], ["V", "2i", 0.275, 0.6326, 0.5925], ["V", "2i", 0.2774, 0.6251, 0.0894], ["O", "2i", 0.0302, 0.1692, 0.0149], ["O", "2i", 0.0861, 0.4012, 0.2506], ["O", "2i", 0.1652, 0.7722, 0.3021], ["O", "2i", 0.2002, 0.9441, 0.5733], ["O", "2i", 0.3571, 0.3286, 0.5932], ["O", "2i", 0.4044, 0.5246, 0.8498], ["O", "2i", 0.4516, 0.8902, 0.8712]], "relaxed_in": "r²SCANh", "starting_structure": "a measured one from the Crystallography Open Database", "before_relaxation": {"space_group": "P-1", "cell": {"a": 5.514, "b": 6.797, "c": 7.004, "alpha": 63.97, "beta": 70.7, "gamma": 75.46}, "sites": [["V", "2i", 0.1816, 0.0997, 0.2593], ["V", "2i", 0.1856, 0.104, 0.7573], ["V", "2i", 0.2655, 0.6385, 0.5852], ["V", "2i", 0.296, 0.6242, 0.0789], ["O", "2i", 0.0247, 0.1714, 0.0194], ["O", "2i", 0.092, 0.4056, 0.254], ["O", "2i", 0.1695, 0.7746, 0.2974], ["O", "2i", 0.2045, 0.95, 0.5675], ["O", "2i", 0.3571, 0.328, 0.5918], ["O", "2i", 0.3945, 0.5276, 0.8405], ["O", "2i", 0.4582, 0.8896, 0.8714]]}}, "values": {"volume_Å3_per_atom": 10.04, "density_g_per_cm3": 4.75, "band_gap_eV": 0.96, "least_direct_gap_eV": 1.07, "magnetic_order": "ferromagnetic", "net_spin_moment_μB_per_formula_unit": 6.0, "largest_atomic_spin_moment_μB": 1.44}, "measured": ["Measured at an unlisted temperature: a = 5.514 Å, b = 6.797 Å, c = 7.004 Å, α = 63.97°, β = 70.70° and γ = 75.46° (Marezio et al., Journal of Solid State Chemistry 6, 419, 1973; COD 1528718). The relaxed volume is the same. In the measured cell, the relaxed fractional coordinates put every atom within 0.11 Å of its measured place."], "notes_on_the_results": {"notes": ["Relaxed V₄O₇: space group P-1, 22 atoms in the primitive cell, 10.04 Å³ per atom, 4.75 g/cm³", "Neighbours: V1 and V3 have 6 O at 1.89 to 2.14 Å [VO₆ octahedron, uneven bonds, angles 76 to 107°]. V2 and V4 have 6 O at 1.73 to 2.15 Å [VO₆ octahedron, uneven bonds, angles 76 to 110°]. O1, O3 and O4 have 4 V at 1.95 to 2.15 Å. O2, O6 and O7 have 3 V at 1.78 to 2.01 Å. O5 has 3 V (1 at 1.73, 1 at 2.02 and 1 at 2.04 Å). The shortest V–V distance is 2.79 Å.", "Formation energy: −2.781 eV per atom, from bcc V (space group Im-3m) and O₂ molecules.", "Magnetism: ferromagnetic, with a net moment of 6.00 μB per formula unit (μ₀M = 0.633 T). The moments within atomic spheres, whose radii are about 0.4 of each atom's shortest bond and so grow with it, are V1 1.44, V2 0.85, V3 1.44, V4 0.91, O2 −0.08, O5 −0.07 μB. r²SCAN searched the magnetic orders from 44 collinear starts. r²SCANh ran two states with opposed spins, and the lowest was then relaxed in it too. In r²SCANh that lies 1.7 meV per V above parallel spins. In r²SCAN itself, the best order with opposed spins lies 28 meV per V above parallel spins.", "The d or f electrons can settle in several states. Started from orbitals that a U had ordered, they end 8 meV per atom lower than from the usual start, before r²SCANh moves any atom, and that state is given. The U itself isn't in the result.", "r²SCANh began from the starting structure, and ran on a coarser k-mesh. r²SCAN makes this crystal a metal, unlike r²SCANh, so it can't correct the energy for that mesh, which may leave it off by a few meV per atom.", "r²SCAN had relaxed the crystal to 10.01 Å³ per atom.", "The first relaxation, in r²SCAN, ended with no gap, so r²SCANh was also started from the starting structure. That start ended 6 meV per atom lower. The second one's result is given.", "Band gap (r²SCANh): 0.96 eV, indirect, from the zone-boundary point k = (0, 0, 0.5) to a point near k = (0.4, 0.25, 0). Both edges belong to the majority spin. The least direct gap within one spin is 1.07 eV, at the zone-boundary point k = (0, 0, 0.5). Here k is in the reciprocal axes of the conventional cell. On this structure r²SCAN has no gap."]}, "run_times": {"this_calculation": ["The learned potential PET-OMat, first guess at the structure, which DFT may not use (22 atoms): 8 s on 4 vCPUs (Intel Xeon).", "r²SCAN single point, 113 runs: from 5 s (22 atoms, 96 k-points, light settings) to 5.7 min (44 atoms, 216 k-points, spin-polarised) on 16 vCPUs, summing to 1.7 h.", "r²SCAN single point (22 atoms, 24 k-points, spin-polarised): 33 s on 4 vCPUs (Intel Xeon).", "r²SCAN relaxation, 7 runs (spin-polarised): from 7.0 min (22 atoms, 175 k-points, 10 steps) to 29 min (44 atoms, 105 k-points, 13 steps) on 16 vCPUs, summing to 1.8 h.", "r²SCAN+U single point, 122 runs: from 6 s (22 atoms, 36 k-points, spin-polarised, light settings) to 7.7 min (44 atoms, 32 k-points, spin-polarised, light settings) on 16 vCPUs, summing to 2.0 h.", "r²SCAN+U single point (22 atoms, 36 k-points, light settings): 49 s on 4 vCPUs (Intel Xeon).", "r²SCAN+U search for the lowest filling of the orbitals, 4 runs (spin-polarised, light settings): from 15 s to 4.2 min (both of those: 22 atoms, 12 k-points) on 4 vCPUs, summing to 7.4 min.", "r²SCANh single point, 6 runs (22 atoms, spin-polarised): from 3.0 min (24 k-points) to 13 min (80 k-points) on 16 vCPUs, summing to 48 min.", "r²SCANh single point, 6 runs (44 atoms, spin-polarised): from 7.0 min (12 k-points) to 18 min (16 k-points) on 32 vCPUs, summing to 75 min.", "PBEsol+U single point, 15 runs (spin-polarised): from 11 s (22 atoms, 12 k-points) to 77 s (44 atoms, 6 k-points) on 4 vCPUs, summing to 7.3 min.", "PBEsol+U search for the lowest filling of the orbitals, 6 runs (spin-polarised, light settings): from 57 s (22 atoms, 12 k-points) to 16 min (44 atoms, 6 k-points) on 4 vCPUs (AMD EPYC), summing to 30 min.", "r²SCANh relaxation, 2 runs (22 atoms, spin-polarised): 18 min (24 k-points, 8 steps) and 66 min (32 k-points, 13 steps) on 16 vCPUs.", "r²SCANh relaxation, 3 runs (44 atoms, spin-polarised): from 28 min (12 k-points, 9 steps) to 74 min (16 k-points, 11 steps) on 32 vCPUs (AMD EPYC), summing to 2.5 h.", "r²SCAN single point with band energies, 4 runs (22 atoms, 441 k-points, spin-polarised): from 2.1 min (bands at 45 k-points) to 3.2 min (bands at 15 k-points) on 16 vCPUs, summing to 10 min.", "r²SCANh single point with band energies, 2 runs (22 atoms, 80 k-points, bands at 10 k-points, spin-polarised): 11 to 16 min each on 16 vCPUs (AMD EPYC).", "Together these used 254 vCPU-hours."]}}